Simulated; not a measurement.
{"formula": "Sc4PdCu2Al", "space_group": "R-3m", "property": "orbital make-up of the electronic states", "method": {"name": "r²SCAN, with Löwdin's projections of the states", "program": "our DFT code", "known_error": "In our tests on 61 crystals, our DFT code and VASP agreed within 0.05 eV on a centre and 1 point on a share nine times in ten, but another choice of orbitals often changes a share by 10 to 60% of itself, and typically moves a centre by 0.1 eV, or by 0.3 for an early metal's d and 0.7 for a metal's p."}, "notes": ["Our DFT code projects the states on free atoms' orbitals, made orthogonal by Löwdin's method, and our own script averages over energy, so counts and shares are approximate.", "A shell's centre is the mean energy of the middle 80% of its filled states, over all its element's atoms, and its marks are the means around their 10% and 90% points. Its count includes its share of the bonds, so a formally empty shell has one too.", "Energies are from the Fermi level, and states are counted down to −12 eV, or −17 for Sc 3d and Al 3p. A shell may have gaps between its marks, so its centre is a mean and needn't be a level. Weight in a distant band can pull a mark far out, and the centre too.", "Densities of states are of both spins, and are converged to about 5%, except beside narrow peaks and in dips. Those at the Fermi level are averaged over about 0.1 eV, so beside a steep edge they take in its tail.", "The rest of the states lies in shells that aren't named, such as most elements' outer s, or in no orbital, as between the atoms. Most metals' empty p shells aren't projected on, so their neighbours' counts and shares take in part of that weight.", "The d shell of Sc is wide enough to take in part of the neighbours' states, so its weight in the filled states and at the Fermi level can be too high."], "structure": {"cell": {"a": 4.648, "c": 22.915}, "sites": [["Sc", "6c", 0, 0, 0.1209], ["Sc", "6c", 0, 0, 0.3726], ["Pd", "3a", 0, 0, 0], ["Cu", "6c", 0, 0, 0.2409], ["Al", "3b", 0, 0, 0.5]], "relaxed_in": "r²SCAN", "starting_structure": "a calculated one from the Alexandria database"}, "values": {"filled_shells": {"Sc 3d": {"electrons_per_atom": 1.9, "centre_eV": -1.96, "lower_mark_eV": -4.3, "upper_mark_eV": -0.2}, "Pd 4d": {"electrons_per_atom": 9.3, "centre_eV": -3.84, "lower_mark_eV": -4.4, "upper_mark_eV": -2.9}, "Cu 3d": {"electrons_per_atom": 9.7, "centre_eV": -3.24, "lower_mark_eV": -3.7, "upper_mark_eV": -2.7}, "Al 3p": {"electrons_per_atom": 2.8, "centre_eV": -2.28, "lower_mark_eV": -4.8, "upper_mark_eV": -0.7}}, "states_at_the_fermi_level_per_eV_per_atom": 0.7, "mean_states_per_eV_per_atom_in_ranges_from_the_fermi_level": {"−1.5 to 0 eV": 0.61, "−0.3 to 0 eV": 0.62, "0 to 0.3 eV": 0.62, "0 to 1.5 eV": 0.9}, "shares_at_the_fermi_level_percent": {"Sc 3d": 64, "Al 3p": 6, "Cu 3d": 4, "Pd 4d": 2, "the rest": 23}, "states_at_the_fermi_level_per_eV_per_atom_of_its_element": {"Sc 3d": 0.89, "Pd 4d": 0.12, "Cu 3d": 0.12, "Al 3p": 0.33}}, "ground_state": {"method": "r²SCAN", "program": "our DFT code", "energy_above_hull_meV_per_atom": 15, "magnetic_order": "none"}, "notes_on_the_results": {"notes": ["Within 1.5 eV of the Fermi level the density of states, per eV and atom and averaged over about 0.1 eV, is highest (1.41) at the upper end of that range. Within 1.5 eV of the Fermi level it is lowest (0.48) at −0.35 eV."]}, "run_times": {"this_property": ["Our DFT code, r²SCAN single point with density of states (8 atoms, 9×9×9 k-mesh, 17×17×17 k-mesh for the density of states): 26 s on 16 vCPUs (AMD EPYC)."]}}